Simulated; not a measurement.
{"formula": "K3BiSe3", "space_group": "P2_13", "property": "electric field gradients and quadrupole couplings", "method": {"name": "r²SCAN+rVV10", "program": "dft", "known_error": "In our tests on 74 crystals, 83 quadrupole couplings of various elements lay typically 10% from the measured ones, and within 25% four times in five, though small ones can be far off."}, "notes": ["The gradients are for atoms at rest. Vzz is the tensor's principal value of largest size. A coupling is the size of eQVzz/h, for the isotope's tabulated quadrupole moment Q (Stone, IAEA, INDC(NDS)-0833, 2021, and for Bi arXiv:2503.19488). A site's number counts its element's sites in the structure's order. The gradients are calculated with harder PAW data than usual, which can change the gradients at elements other than Bi by about a tenth.", "Spin–orbit coupling is left out, which can move the gradients at and beside Bi. In our tests it moved some heavy elements' by next to nothing, and Bi's in Bi₂Se₃ by over half.", "The remaining notes are on the crystal's structure and ground state.", "Without spin–orbit coupling, the gap in r²SCAN+rVV10 of a compound of Pb, Bi or Po can be far wider than the real one, as it is in PbTe and Bi₂Te₃.", "With spin–orbit coupling a gap in r²SCAN+rVV10 is usually too narrow, so it needn't be nearer the real one than the gap without."], "caution": "The crystal's structure or ground state is in some doubt; see the notes after the results.", "structure": {"cell": {"a": 9.685}, "sites": [["K", "4a", 0.0715, 0.0715, 0.0715], ["K", "4a", 0.3155, 0.3155, 0.3155], ["K", "4a", 0.8243, 0.8243, 0.8243], ["Bi", "4a", 0.538, 0.538, 0.538], ["Se", "12b", 0.0006, 0.2253, 0.3859]], "relaxed_in": "r²SCAN+rVV10", "starting_structure": "a measured one from the Crystallography Open Database"}, "values": {"sites": {"K1": {"Vzz_1e21_V_per_m2": -0.72, "asymmetry": 0.0, "isotope": "39K", "quadrupole_coupling_size_MHz": 1.06, "highest_NQR_line_MHz": 0.528}, "K2": {"Vzz_1e21_V_per_m2": -0.82, "asymmetry": 0.0, "isotope": "39K", "quadrupole_coupling_size_MHz": 1.19, "highest_NQR_line_MHz": 0.596}, "K3": {"Vzz_1e21_V_per_m2": -0.22, "asymmetry": 0.0, "isotope": "39K", "quadrupole_coupling_size_MHz": 0.323, "highest_NQR_line_MHz": 0.162}, "Bi": {"Vzz_1e21_V_per_m2": -28.3, "asymmetry": 0.0, "Vzz_axis": "along ⟨111⟩", "isotope": "209Bi", "quadrupole_coupling_size_MHz": 289, "highest_NQR_line_MHz": 48.1}, "Se": {"Vzz_1e21_V_per_m2": 31.6, "asymmetry": 0.16}}}, "ground_state": {"method": "r²SCAN+rVV10", "program": "dft", "energy_above_hull_meV_per_atom": 0, "magnetic_order": "none"}, "notes_on_the_results": {"notes": ["Among the atoms of Bi, Vzz lies along 4 different directions.", "By Löwdin's projections, Bi's p orbital along the axis of Vzz holds 0.97 electrons, and the two across it 0.79 each on average. These counts move charge from anions to cations, so they compare only between sites with like neighbours, and to about 0.03 electron. In our tests an imbalance of under 0.2 electron followed the gradient poorly.", "The remaining notes are on the crystal's structure and ground state.", "The ground state's band edges weren't searched for again with spin–orbit coupling, so its gap with that may be too wide."]}, "run_times": {"this_property": ["r²SCAN+rVV10 single point with electric field gradients (28 atoms, 54 k-points, 800 eV cutoff): 48 s on 16 vCPUs (AMD EPYC).", "r²SCAN+rVV10 single point (28 atoms, 54 k-points): 29 s on 16 vCPUs (AMD EPYC).", "Together these used 21 vCPU-minutes."]}}